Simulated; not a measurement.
{"formula": "Sr3ScRhO6", "space_group": "R-3c", "property": "core-level shift in X-ray photoemission", "of": {"line": "Sc 2p", "reference": "scandium, in space group 194"}, "method": {"name": "r²SCAN without spin–orbit coupling, with a core electron taken out of one atom in a supercell of 44 atoms, and the valence electrons relaxed (ΔSCF). Our own script subtracts the reference crystal's result", "program": "VASP 6.6.1, with our DFT code and pydefect 0.10.1 for a charged supercell's images", "known_error": "In our tests on 16 lines of oxides with a gap, 11 shifts were 0.4 to 1.5 eV above the measured ones, by 1.1 on average, and the others, which were Ti's and those of the narrow-gap Bi₂O₂Se, were up to 0.8 below them."}, "notes": ["The hole leaves the supercell charged. The screening part includes a correction of +0.55 eV for its periodic images, with the electrons' permittivity of 4.1 to 5.2 that our DFT code gives in r²SCAN.", "Counted from the valence band's top, as the known error's measurements of such crystals are too, a shift tells as much of that top as of the atom's charge. Counted from the Fermi level, as most spectra are, the line would lie higher by up to that top's real distance from the conduction band. The top is r²SCAN's, whose error differs between kinds of state, so a small shift between two crystals with unlike tops may be the functional's.", "A positive shift is a higher binding energy than the reference's. The initial-state part is from the level's depth in the ground state, and the screening part is positive where the hole is screened less well than in the reference. Satellites, vibrations and surfaces are left out.", "The level's depth is from the crystal's own cell, and the screening part from two runs of the supercell with the same settings, with the hole and without. There the hole's atom is a species of its own, and the others may have softer PAW files.", "The reference was calculated at its measured structure.", "The remaining notes are on the crystal's structure and ground state.", "In our tests on compounds of Rh, Ir, Pd, Pt or Au with oxygen or a halogen, the gap in r²SCAN was typically 30 to 50% narrower than HSE06's, which may itself be too wide."], "structure": {"cell": {"a": 9.681, "c": 11.036}, "sites": [["Sr", "18e", 0.3695, 0, 0.25], ["Sc", "6a", 0, 0, 0.25], ["Rh", "6b", 0, 0, 0], ["O", "36f", 0.0206, 0.1733, 0.381]], "relaxed_in": "r²SCAN", "starting_structure": "a calculated one from the Materials Project"}, "values": {"binding_energy_from_the_valence_band_top_eV": 399.38, "binding_energy_shift_eV": 1.08, "initial_state_part_eV": -1.22, "screening_part_eV": 2.3, "counted_from": "the valence band's top", "reference_counted_from": "the Fermi level"}, "ground_state": {"method": "r²SCAN", "program": "our DFT code", "energy_above_hull_meV_per_atom": 0, "magnetic_order": "none"}, "run_times": {"this_property": ["Our DFT code, r²SCAN DFPT permittivity and Born charges with their ground state (22 atoms, 80 k-points, 80-point k-mesh for the density and further k-points of its own for the field's response): 12 s on 16 vCPUs (AMD EPYC).", "pydefect, image-charge correction: 1 s on 4 vCPUs (Intel Xeon).", "Its runs, timed or not, include those on its reference."]}}